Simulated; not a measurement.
{"material": "V₃B₂ on SiGe(110)", "family": "metallic compounds on silicon and germanium", "design": {"semiconductor": "SiGe", "face": "(110)", "contact": "V3B2"}, "name": "V₃B₂ on SiGe(110)", "semiconductor": "SiGe", "semiconductor_face": "(110)", "contact": "V3B2", "contact_structure": "relaxed from COD 1510850", "contact_space_group": "P4/mbm", "spin": "none, so any magnetic order is left out", "terminating_element": null, "segregated_element": null, "method": "Periodic cells of alternating semiconductor and contact, each with two interfaces and its own orientation of the contact, which takes the strain. The learned potential PET-MAD chose each cell's endings and arrangement. Our DFT code then relaxed all but the semiconductor's middle in r²SCAN (PAW, 480 eV). A barrier joins r²SCAN's Fermi level to the bulk's HSE06 band edges through the electrostatic potential in that middle, with spin–orbit coupling in the valence edge. It and the interface energy are means of the cell's two interfaces. The interface energy is against the bulk semiconductor and the strained contact, whose strain energy is the learned potential's, at the chemical potentials given, which are in the middle of any range that is left free, and against the pure element for any added atoms. That with no reservoir has each cell at the potentials that favour it least, of those that the two crystals allow. A relaxation has settled once its forces are under 0.12 eV/Å and the next step promises under 0.03 eV, or once they are under 0.35 eV/Å and two steps have gained under 0.03 eV.", "check_against_measurements": {"summary": "This method failed its comparison with measurements on such contacts. Against published barriers of 12 compound contacts on Si and Ge, half of them sputtered nitrides and most with one reading, it was 0.30 eV off (root mean square). The difference between two contacts was 0.36 eV off, which is worse than the 0.26 eV of predicting none, and had the right sign in only 7 of 18 pairs that differ by 0.2 eV or more. Three of the nitrides, including the worst miss, had an amorphous layer at the interface, which the calculation lacks, but it fails without them too. SiGe and interface energies are unchecked. So these values are this method's, and aren't known to be a real contact's.", "properties": {}}, "notes": ["with one cell, the barrier is that of the arrangement found, and another search could give a different one", "every interface is clean and at 0 K; the search lets the outer 3 to 4 Å of each crystal mix, which for a reactive metal can take up most or all of the contact, as that may be only 11 Å thick", "the search is short and can miss the lowest arrangement, and the barriers have no image lowering or band bending", "the k-mesh is shifted to leave out the zone's centre, so states at a band's very edge aren't sampled; a negative barrier means that the Fermi level lies in the band, and its size is rough", "VASP supplied the band edges' small steps from the k-mesh to the true extrema, and the spin–orbit shift", "SiGe is an ordered crystal, which stands for the alloy with equal parts"], "electron_barrier_eV": 0.62, "hole_barrier_eV": 0.41, "hse06_band_gap_eV": 1.03, "interface_energy_J_per_m2": 0.97, "interface_energy_with_no_reservoir_J_per_m2": 1.63, "values_are": "means over the cells", "cells_without_a_result": 0, "barrier_standard_error_eV": 0.14, "barrier_standard_error_is": "from the 0.14 eV by which such a contact's cells usually scatter", "chemical_potentials_against_the_elements_eV": {"Si": 0.01, "Ge": 0.01, "V": -0.66, "B": -1.0}, "cells": [{"contact_face": "(001)", "contact_strains_percent": [3.1, -2.8], "area_angstrom2": 65.2, "formula": "B32Ge39Si37V56", "electron_barrier_eV": 0.62, "hole_barrier_eV": 0.41, "interface_energy_J_per_m2": 0.97, "rough_electron_barriers_at_the_semiconductors_upper_and_lower_faces_from_the_field_in_its_middle_eV": [0.55, 0.69], "k_mesh": [6, 2, 1], "largest_force_eV_per_angstrom": 0.084, "relaxation_settled": true, "thickest_mixed_layer_angstrom": 0.0, "contact_atoms": 88, "contact_atoms_over_3.6_angstrom_from_the_semiconductors": 51, "structure_from_the_learned_potential": {"lattice_angstrom": [[0.0, 5.545, 0.0], [-11.762, 0.0, 0.0], [-5.655, 2.645, 37.699]], "species": ["V", "V", "V", "V", "V", "V", "V", "V", "B", "B", "B", "B", "V", "B", "B", "V", "B", "B", "V", "V", "V", "V", "V", "V", "V", "V", "V", "V", "Si", "Ge", "Si", "Ge", "Si", "Si", "Ge", "Ge", "Ge", "Si", "Si", "Ge", "Si", "Ge", "Si", "Si", "Si", "Ge", "Ge", "Ge", "Si", "Si", "Si", "Ge", "Ge", "Ge", "Si", "Si", "Si", "Ge", "Ge", "Ge", "Si", "Si", "Si", "Ge", "Ge", "Ge", "Si", "Si", "Si", "Ge", "Ge", "Ge", "Si", "Si", "Si", "Ge", "Ge", "Ge", "Si", "Si", "Si", "Ge", "Ge", "Ge", "Si", "Ge", "Ge", "Ge", "Si", "Si", "Ge", "Si", "Ge", "Si", "Si", "Ge", "Ge", "Ge", "Ge", "Si", "Ge", "Si", "Ge", "Si", "V", "V", "V", "V", "V", "V", "V", "V", "B", "V", "V", "B", "V", "V", "B", "B", "B", "B", "B", "B", "V", "V", "V", "V", "V", "V", "V", "V", "V", "V", "B", "B", "V", "V", "B", "B", "B", "B", "B", "B", "V", "V", "V", "V", "V", "V", "V", "V", "V", "V", "B", "B", "V", "V", "B", "B", "B", "B", "B", "B"], "cartesian_positions_angstrom": [[-4.466, 4.181, -14.898], [-5.351, 1.41, -14.893], [-2.385, 0.655, -14.882], [-7.425, 3.436, -14.87], [-1.513, 3.425, -14.863], [-8.298, 0.659, -14.856], [-11.223, 1.413, -14.839], [-10.351, 4.186, -14.836], [-2.77, 4.571, -13.39], [-4.074, 0.264, -13.398], [-5.737, 3.042, -13.383], [-7.035, 1.81, -13.371], [-3.421, 2.415, -13.376], [-1.142, 1.798, -13.332], [-8.666, 4.584, -13.317], [-6.391, 5.194, -13.344], [-11.597, 3.03, -13.288], [-9.975, 0.274, -13.288], [-9.328, 2.427, -13.306], [-0.49, 5.189, -13.302], [-4.446, 4.2, -12.012], [-5.33, 1.433, -12.007], [-2.416, 0.604, -11.911], [-1.544, 3.409, -11.883], [-7.421, 3.38, -11.891], [-8.277, 0.676, -11.876], [-10.313, 4.217, -11.854], [-11.289, 1.41, -11.83], [-3.558, 2.364, -10.71], [-6.177, 5.094, -10.527], [-0.426, 5.022, -10.35], [-9.454, 2.313, -10.28], [-3.019, 4.654, -10.062], [-8.57, 4.725, -9.987], [-6.613, 1.914, -9.931], [-1.237, 1.798, -9.871], [-11.773, 4.231, -7.934], [-9.836, 2.778, -7.865], [-5.968, 2.868, -7.836], [-3.812, 4.051, -7.858], [-1.832, 2.687, -7.721], [-7.957, 4.216, -7.697], [0.024, -0.046, -5.9], [-7.872, 0.093, -5.832], [-3.908, -0.023, -5.926], [-1.92, 1.303, -5.816], [-9.855, 1.408, -5.892], [-5.866, 1.404, -5.914], [-9.802, 2.772, -3.921], [-5.881, 2.772, -3.921], [-1.96, 2.772, -3.921], [0.0, 4.158, -3.921], [-7.841, 4.158, -3.921], [-3.921, 4.158, -3.921], [-7.841, 0.0, -1.96], [-3.921, 0.0, -1.96], [0.0, 0.0, -1.96], [-9.802, 1.386, -1.96], [-5.881, 1.386, -1.96], [-1.96, 1.386, -1.96], [-5.881, 2.772, 0.0], [-1.96, 2.772, 0.0], [-9.802, 2.772, 0.0], [-7.841, 4.158, 0.0], [-3.921, 4.158, 0.0], [0.0, 4.158, 0.0], [-3.921, 0.0, 1.96], [0.0, 0.0, 1.96], [-7.841, 0.0, 1.96], [-5.881, 1.386, 1.96], [-1.96, 1.386, 1.96], [-9.802, 1.386, 1.96], [-1.96, 2.772, 3.921], [-9.802, 2.772, 3.921], [-5.881, 2.772, 3.921], [-3.921, 4.158, 3.921], [0.0, 4.158, 3.921], [-7.841, 4.158, 3.921], [0.003, 0.001, 5.886], [-7.841, -0.016, 5.894], [-3.935, 0.006, 5.886], [-1.964, 1.388, 5.883], [-9.795, 1.38, 5.874], [-5.89, 1.384, 5.895], [-1.993, 2.843, 7.797], [-7.82, 4.119, 7.852], [-11.75, 4.15, 7.848], [-3.977, 4.158, 7.844], [-9.792, 2.745, 7.844], [-5.878, 2.728, 7.892], [-2.058, 1.387, 9.642], [-0.098, 5.563, 9.786], [-9.766, 1.3, 9.78], [-7.713, 5.494, 9.818], [-3.943, 5.5, 9.83], [-5.847, 1.454, 9.938], [-6.781, 4.503, 11.831], [-0.742, 4.515, 11.854], [-9.604, 2.689, 11.851], [-2.513, 1.821, 11.954], [-3.43, 4.985, 12.222], [-6.115, 2.158, 12.383], [-9.188, 5.138, 12.483], [-0.219, 2.213, 12.633], [-5.16, 4.065, 13.82], [-4.212, 1.338, 13.825], [-2.195, 3.334, 13.829], [-8.044, 3.217, 13.831], [-1.325, 0.483, 13.842], [-7.182, 0.502, 13.867], [-11.003, 4.081, 13.899], [-10.117, 1.304, 13.93], [-5.493, 0.136, 15.258], [-6.144, 2.292, 15.276], [-3.223, 5.078, 15.274], [-3.868, 2.924, 15.264], [-0.28, 2.301, 15.28], [-9.082, 5.049, 15.294], [-2.56, 1.691, 15.281], [-6.804, 4.439, 15.28], [-8.434, 1.666, 15.311], [-11.395, 0.143, 15.316], [-0.928, 4.455, 15.318], [-9.735, 2.91, 15.319], [-4.244, 1.288, 16.801], [-5.118, 4.061, 16.804], [-2.188, 3.307, 16.813], [-7.176, 0.524, 16.813], [-8.05, 3.3, 16.819], [-1.316, 0.537, 16.82], [-11.004, 4.057, 16.829], [-10.123, 1.283, 16.831], [-9.088, 5.064, 18.319], [-3.215, 5.07, 18.314], [-9.739, 2.908, 18.322], [-3.865, 2.91, 18.315], [-0.274, 2.296, 18.316], [-6.146, 2.294, 18.313], [-11.385, 0.136, 18.322], [-5.496, 0.135, 18.315], [-2.564, 1.684, 18.319], [-8.435, 1.677, 18.32], [-0.927, 4.454, 18.321], [-6.796, 4.451, 18.319], [-10.123, 1.284, 19.82], [-4.247, 1.288, 19.828], [-2.185, 3.305, 19.827], [-8.049, 3.302, 19.822], [-11.003, 4.056, 19.821], [-5.113, 4.06, 19.828], [-1.313, 0.534, 19.824], [-7.176, 0.53, 19.825], [-9.086, 5.064, 21.318], [-3.216, 5.069, 21.34], [-9.736, 2.908, 21.316], [-3.866, 2.909, 21.34], [-0.276, 2.295, 21.324], [-6.144, 2.294, 21.339], [-11.387, 0.136, 21.318], [-5.493, 0.134, 21.339], [-2.565, 1.684, 21.334], [-8.433, 1.677, 21.32], [-0.929, 4.454, 21.325], [-6.793, 4.452, 21.329]]}, "structure_relaxed_in_r2scan": {"lattice_angstrom": [[0.0, 5.545, 0.0], [-11.762, 0.0, 0.0], [-5.635, 2.662, 37.607]], "species": ["V", "V", "V", "V", "V", "V", "V", "V", "B", "B", "B", "B", "V", "B", "B", "V", "B", "B", "V", "V", "V", "V", "V", "V", "V", "V", "V", "V", "Si", "Ge", "Si", "Ge", "Si", "Si", "Ge", "Ge", "Ge", "Si", "Si", "Ge", "Si", "Ge", "Si", "Si", "Si", "Ge", "Ge", "Ge", "Si", "Si", "Si", "Ge", "Ge", "Ge", "Si", "Si", "Si", "Ge", "Ge", "Ge", "Si", "Si", "Si", "Ge", "Ge", "Ge", "Si", "Si", "Si", "Ge", "Ge", "Ge", "Si", "Si", "Si", "Ge", "Ge", "Ge", "Si", "Si", "Si", "Ge", "Ge", "Ge", "Si", "Ge", "Ge", "Ge", "Si", "Si", "Ge", "Si", "Ge", "Si", "Si", "Ge", "Ge", "Ge", "Ge", "Si", "Ge", "Si", "Ge", "Si", "V", "V", "V", "V", "V", "V", "V", "V", "B", "V", "V", "B", "V", "V", "B", "B", "B", "B", "B", "B", "V", "V", "V", "V", "V", "V", "V", "V", "V", "V", "B", "B", "V", "V", "B", "B", "B", "B", "B", "B", "V", "V", "V", "V", "V", "V", "V", "V", "V", "V", "B", "B", "V", "V", "B", "B", "B", "B", "B", "B"], "cartesian_positions_angstrom": [[-4.488, 4.168, -14.873], [-5.375, 1.399, -14.873], [-2.41, 0.634, -14.858], [-7.448, 3.416, -14.852], [-1.53, 3.402, -14.836], [-8.332, 0.642, -14.832], [-11.25, 1.402, -14.814], [-10.375, 4.175, -14.812], [-2.796, 4.553, -13.369], [-4.086, 0.237, -13.387], [-5.77, 3.023, -13.371], [-7.056, 1.794, -13.36], [-3.444, 2.399, -13.357], [-1.162, 1.788, -13.316], [-8.701, 4.576, -13.307], [-6.419, 5.174, -13.351], [-11.626, 3.025, -13.266], [-9.996, 0.266, -13.261], [-9.353, 2.42, -13.289], [-0.52, 5.179, -13.283], [-4.504, 4.179, -11.986], [-5.327, 1.393, -12.019], [-2.435, 0.598, -11.914], [-1.574, 3.412, -11.879], [-7.451, 3.386, -11.916], [-8.278, 0.68, -11.885], [-10.354, 4.206, -11.839], [-11.302, 1.403, -11.812], [-3.556, 2.339, -10.704], [-6.262, 5.111, -10.537], [-0.436, 5.014, -10.313], [-9.431, 2.313, -10.274], [-3.094, 4.652, -10.061], [-8.663, 4.789, -9.964], [-6.38, 2.078, -9.969], [-1.21, 1.804, -9.878], [-11.768, 4.228, -7.918], [-9.825, 2.758, -7.866], [-5.97, 2.916, -7.786], [-3.792, 4.066, -7.832], [-1.82, 2.677, -7.715], [-7.983, 4.242, -7.702], [0.038, -0.044, -5.885], [-7.869, 0.092, -5.823], [-3.892, -0.012, -5.906], [-1.905, 1.306, -5.81], [-9.845, 1.407, -5.882], [-5.862, 1.401, -5.911], [-9.802, 2.772, -3.921], [-5.881, 2.772, -3.921], [-1.96, 2.772, -3.921], [0.0, 4.158, -3.921], [-7.841, 4.158, -3.921], [-3.921, 4.158, -3.921], [-7.841, 0.0, -1.96], [-3.921, 0.0, -1.96], [0.0, 0.0, -1.96], [-9.802, 1.386, -1.96], [-5.881, 1.386, -1.96], [-1.96, 1.386, -1.96], [-5.881, 2.772, 0.0], [-1.96, 2.772, 0.0], [-9.802, 2.772, 0.0], [-7.841, 4.158, 0.0], [-3.921, 4.158, 0.0], [0.0, 4.158, 0.0], [-3.921, 0.0, 1.96], [0.0, 0.0, 1.96], [-7.841, 0.0, 1.96], [-5.881, 1.386, 1.96], [-1.96, 1.386, 1.96], [-9.802, 1.386, 1.96], [-1.96, 2.772, 3.921], [-9.802, 2.772, 3.921], [-5.881, 2.772, 3.921], [-3.921, 4.158, 3.921], [0.0, 4.158, 3.921], [-7.841, 4.158, 3.921], [0.005, 0.004, 5.883], [-7.839, -0.016, 5.893], [-3.934, 0.008, 5.884], [-1.966, 1.387, 5.879], [-9.796, 1.378, 5.874], [-5.888, 1.384, 5.893], [-1.989, 2.845, 7.787], [-7.818, 4.112, 7.846], [-11.749, 4.148, 7.839], [-3.966, 4.17, 7.843], [-9.792, 2.746, 7.844], [-5.862, 2.738, 7.878], [-2.06, 1.415, 9.65], [-0.118, 5.558, 9.768], [-9.77, 1.283, 9.768], [-7.692, 5.495, 9.792], [-3.924, 5.505, 9.831], [-5.847, 1.477, 9.933], [-6.752, 4.552, 11.843], [-0.66, 4.572, 11.899], [-9.483, 2.481, 11.904], [-2.552, 1.878, 11.95], [-3.402, 5.004, 12.219], [-6.12, 2.162, 12.342], [-9.178, 5.103, 12.516], [-0.228, 2.219, 12.618], [-5.132, 4.059, 13.8], [-4.214, 1.352, 13.813], [-2.172, 3.347, 13.835], [-8.029, 3.229, 13.846], [-1.324, 0.511, 13.864], [-7.2, 0.536, 13.87], [-10.985, 4.065, 13.913], [-10.166, 1.276, 13.946], [-5.49, 0.147, 15.231], [-6.15, 2.299, 15.27], [-3.222, 5.087, 15.262], [-3.861, 2.932, 15.252], [-0.282, 2.301, 15.286], [-9.076, 5.048, 15.301], [-2.567, 1.7, 15.278], [-6.797, 4.448, 15.268], [-8.445, 1.664, 15.308], [-11.406, 0.133, 15.324], [-0.929, 4.456, 15.313], [-9.728, 2.903, 15.314], [-4.25, 1.297, 16.783], [-5.124, 4.065, 16.781], [-2.2, 3.305, 16.796], [-7.17, 0.522, 16.795], [-8.049, 3.295, 16.802], [-1.319, 0.532, 16.807], [-11.006, 4.063, 16.816], [-10.122, 1.287, 16.82], [-9.09, 5.062, 18.28], [-3.218, 5.074, 18.274], [-9.739, 2.908, 18.294], [-3.871, 2.916, 18.284], [-0.28, 2.296, 18.281], [-6.148, 2.296, 18.275], [-11.394, 0.14, 18.297], [-5.499, 0.138, 18.281], [-2.573, 1.685, 18.289], [-8.438, 1.67, 18.291], [-0.933, 4.452, 18.292], [-6.796, 4.448, 18.285], [-10.124, 1.286, 19.78], [-4.253, 1.291, 19.783], [-2.189, 3.303, 19.785], [-8.051, 3.302, 19.778], [-11.007, 4.056, 19.778], [-5.118, 4.061, 19.786], [-1.319, 0.534, 19.784], [-7.182, 0.524, 19.781], [-9.09, 5.065, 21.273], [-3.222, 5.072, 21.295], [-9.737, 2.908, 21.263], [-3.873, 2.912, 21.291], [-0.282, 2.294, 21.277], [-6.148, 2.297, 21.295], [-11.396, 0.141, 21.263], [-5.499, 0.138, 21.29], [-2.575, 1.682, 21.281], [-8.436, 1.671, 21.27], [-0.934, 4.448, 21.271], [-6.795, 4.45, 21.277]]}}], "notes_on_the_results": {"notes": ["the search could add or remove atoms at the chemical potentials given, as if from a reservoir, and the interface energy includes what that gained; had the two crystals been their only source, with pure elements left over, the same cells would give 1.63 J/m², or less if those elements reacted in turn"]}, "run_times": ["structure search with the learned potential PET-MAD, 3 runs (163 to 237 atoms): 956 to 1,971 s each on 16 vCPUs (AMD EPYC).", "r²SCAN relaxation in our DFT code (164 atoms): 222 s on 16 vCPUs (AMD EPYC).", "r²SCAN single point in our DFT code (164 atoms): 1,141 s on 16 vCPUs (Intel Xeon)."]}